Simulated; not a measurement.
{"formula": "Rb2ZrCl6", "space_group": "Fm-3m", "property": "electronic permittivity and Born charges", "method": {"name": "HSE06 perturbation theory, with the ions held, on the structure from r²SCAN+rVV10", "program": "dft", "known_error": "In our tests of HSE06 on 19 crystals without moments, the electronic permittivity was typically 2% from the measured one, and at worst 35% too low."}, "notes": ["The indices and the reflectance, at normal incidence, hold well below the gap and above the vibrations, and the polarisability is by Clausius and Mossotti's relation.", "Tensors have x along a and y in the plane of a and b, and a Born tensor is that of the atom at its site's listed position, with a row for each direction of the field.", "The structure's stability wasn't tested in HSE06.", "The remaining notes are on the crystal's structure and ground state.", "The gap of a halide in r²SCAN+rVV10 is typically 25 to 35% too narrow, by our tests."], "values": {"electronic_permittivity": 2.87, "refractive_index": 1.69, "principal_refractive_indices": [1.695, 1.695, 1.695], "birefringence": 0.0, "reflectance_below_the_gap": 0.066, "electronic_polarisability_Å3_per_formula_unit": 23.3, "electronic_permittivity_tensor": [[2.87, 0, 0], [0, 2.87, 0], [0, 0, 2.87]], "born_charges_e": [{"site": "Rb", "mean": 1.27}, {"site": "Zr", "mean": 4.36}, {"site": "Cl", "mean": -1.15, "tensor": [[-1.91, 0, 0], [0, -0.77, 0], [0, 0, -0.77]]}]}, "structure": {"cell": {"a": 10.053}, "sites": [["Rb", "8c", 0.25, 0.25, 0.25], ["Zr", "4a", 0, 0, 0], ["Cl", "24e", 0.2454, 0, 0]], "relaxed_in": "r²SCAN+rVV10", "starting_structure": "a measured one from the Crystallography Open Database"}, "ground_state": {"method": "r²SCAN+rVV10", "program": "dft", "energy_above_hull_meV_per_atom": 0, "magnetic_order": "none"}, "run_times": {"this_property": ["HSE06 single point (9 atoms, 2×2×2 k-mesh): 6 s on 16 vCPUs (AMD EPYC).", "HSE06 DFPT permittivity and Born charges with their ground state (9 atoms, 2×2×2 k-mesh, further k-points of its own for the field's response): 21 s on 16 vCPUs (AMD EPYC).", "Together these used 7.2 vCPU-minutes."]}}